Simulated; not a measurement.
{"formula": "Mn4ZnSiC2", "space_group": "P-6m2", "property": "magnetic moments under pressure", "method": {"name": "r²SCAN, from cells of slightly less and more volume with the shape and atoms relaxed, at 0 K", "program": "dft", "known_error": "In our tests of r²SCAN on three strongly magnetic metals, the net moment's fall with pressure was within 12% of the measured one in two of them, but three times too small in YFe₂, and in 29 crystals whose d ln m/d ln V was 1 or more, another meta-GGA found no magnetic order in half, and typically differed by a factor of two in the rest."}, "notes": ["r²SCAN can give V, Cr or Mn moments that are too large, or that the real metal lacks, and may then make it far too soft. In one test, on ten metals in which a third or more of the atoms were of those elements and had at least 1 μB, three bulk moduli were 24 to 43% below the measured ones, and the rest within 18%.", "The remaining notes are on the crystal's structure and ground state.", "r²SCAN can give a metal moments that are too large, or that the real one lacks, and can choose the wrong order."], "structure": {"cell": {"a": 2.84, "c": 12.513}, "sites": [["Mn", "2g", 0, 0, 0.3467], ["Mn", "2h", "1/3", "2/3", 0.1703], ["Zn", "1a", 0, 0, 0], ["Si", "1d", "1/3", "2/3", 0.5], ["C", "2i", "2/3", "1/3", 0.2558]], "relaxed_in": "r²SCAN", "starting_structure": "a calculated one from the Open Quantum Materials Database"}, "values": {"log_moment_slope_with_log_volume": 0.74, "hydrostatic_bulk_modulus_GPa": 167}, "ground_state": {"method": "r²SCAN", "program": "dft", "energy_above_hull_meV_per_atom": 86, "magnetic_order": "antiferromagnetic"}, "notes_on_the_results": {"notes": ["With 2% less and more volume (steps of 0.02 in ln V), and the shape and atoms relaxed, in the same magnetic order, the pressure changes by +3.52 and −3.17 GPa, which is a bulk modulus of 167 GPa. Each 1% of volume changes a by 0.35% and c by 0.31%.", "The integral of the spin density's size, which is 1.43 μB per atom, changes by −1.46% when squeezed and by +1.49% when stretched, so d ln m/d ln V is 0.74."]}, "run_times": {"this_property": ["r²SCAN relaxation in a fixed cell, 5 runs (8 atoms, 1,156 k-points, spin-polarised): from 22 s (1 step) to 62 s (4 steps) on 16 vCPUs (Intel Xeon), summing to 2.8 min."]}}